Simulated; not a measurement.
{"formula": "CoTiO3", "space_group": "R-3", "property": "the optical frequencies, with the atoms that move in each", "method": {"name": "lattice dynamics at Γ, starting from the crystal as relaxed in MS2", "program": "VASP 6.6.1", "run_in": "MS2", "as_run": ["VASP calculated the vibrations at Γ from displacements in MS2, for the relaxed crystal, in its magnetic order."], "in_general": "The harmonic frequencies at the zone centre of the primitive cell are calculated in the ground state's own method and magnetic order, for a metal or an insulator. They leave out the longitudinal shift, anharmonicity and the rest of the zone, so they can't show that a crystal is stable. Against 15 or more crystals' measurements, r²SCAN's and HSE06's highest frequency was typically 2 or 3% off, more if soft. Our DFT code gives the force constants, or VASP the forces on displaced atoms, from which our own scripts take them. The scripts impose the crystal's symmetry and the acoustic sum rule, and find the modes."}, "notes": ["VASP calculated the vibrations at Γ from displacements in MS2, for the relaxed crystal, in its magnetic order."], "structure": {"cell": {"a": 5.062, "c": 13.791}, "sites": [["Co", "6c", 0, 0, 0.1435], ["Ti", "6c", 0, 0, 0.3547], ["O", "18f", 0.0191, 0.3707, 0.9202]], "relaxed_in": "MS2", "starting_structure": "a measured one from the Crystallography Open Database"}, "values": {"lowest_optical_vibration_at_Γ_in_cm⁻¹": 164, "highest_vibration_at_Γ_without_the_longitudinal_shift_in_cm⁻¹": 671}, "notes_on_the_results": {"notes": ["Optical vibrations at Γ in cm⁻¹, each with the element that has the largest share of its kinetic energy: 164 (89% Co), 206 (×2, 87% Co), 229 (×2, 45% Co), 233 (52% Co), 237 (88% Ti), 270 (×2, 93% O), 299 (×2, 75% O), 331 (×2, 55% Ti), 375 (56% O), 377 (99% O), 416 (×2, 93% O), 460 (×2, 70% O), 475 (98% O), 487 (71% O), 514 (×2, 87% O), 603 (×2, 88% O), 662 (96% O), 671 (99% O). In a polar crystal these are the transverse frequencies.", "Each element's frequency in cm⁻¹, if one of its atoms moved in every primitive cell, all in step, with the other atoms held, as a root mean square over sites and directions: Co 212, Ti 332 and O 447. The root mean square of all the frequencies at Γ, with the three acoustic ones as zero, is 389 cm⁻¹."]}, "run_times": {"this_calculation": ["VASP, MS2 forces in one displaced cell for Γ phonons, 10 runs (20 atoms, 81 k-points, spin-polarised): 20 to 24 min each on 16 vCPUs, summing to 3.8 h."]}}